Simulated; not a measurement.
{"formula": "Ba8As5Cl", "space_group": "I-4", "property": "spin–orbit splittings at the band edges", "method": {"name": "r²SCAN with spin–orbit coupling", "program": "dft", "known_error": "In our tests on 11 semiconductors with no atom heavier than tellurium, r²SCAN's split-off energies were typically 5% under the measured ones (in Carrier and Wei, arXiv:cond-mat/0403409), while its gaps are usually too narrow, and its spin splittings have had only one test against measurement (Sakano et al., arXiv:1205.3005)."}, "notes": ["The bands, and so the gap, were made self-consistent with spin–orbit coupling, with no atom moved.", "Coordinates of k are in the reciprocal axes of the conventional cell.", "The remaining notes are on the crystal's structure and ground state.", "The gap in r²SCAN+rVV10 is typically 20 to 30% too narrow, by our tests."], "values": {"r²SCAN_gap_without_the_coupling_eV": 1.37, "r²SCAN_gap_with_the_coupling_eV": 1.3, "valence_top_at": "near k = (0.04, 0.08, 0)", "conduction_bottom_at": "Γ", "valence_split_off_energy_eV": 0.23, "valence_spin_splitting_meV": 43, "valence_spin_splitting_coefficient_α_eV_Å": 0.29, "conduction_spin_splitting_meV": 0, "conduction_spin_splitting_coefficient_α_eV_Å": "under 0.05"}, "structure": {"cell": {"a": 9.909, "c": 9.901}, "sites": [["Ba", "8g", 0.0686, 0.3135, 0.9348], ["Ba", "8g", 0.0745, 0.1738, 0.3064], ["As", "2a", 0, 0, 0], ["As", "8g", 0.1292, 0.2465, 0.6229], ["Cl", "2c", 0, 0.5, 0.25]], "relaxed_in": "r²SCAN+rVV10", "starting_structure": "a calculated one, made by putting other elements into a structure from the Materials Project or the Crystallography Open Database and relaxing it with the learned potential PET-OMat"}, "ground_state": {"method": "r²SCAN+rVV10", "program": "dft", "energy_above_hull_meV_per_atom": 0, "magnetic_order": "none"}, "notes_on_the_results": {"notes": ["Without the coupling, the valence edge at Γ has three levels within 30 meV. With it, the second pair of levels there lies 20 meV lower than the first, and the third 238 meV lower. That fits one threefold level which the crystal field has split, with a split-off energy of 227 meV, though the levels' orbitals weren't examined.", "Without the coupling, the conduction edge isn't a threefold level that lies clear of the other bands, so it gets no split-off energy.", "Spins at the valence edge: the band's two branches lie 43 meV apart. The edge lies 0.059 Å⁻¹ from Γ, where time reversal makes them meet, and 7.3 meV higher than the band there. Near Γ they part by 2αk, with a linear coefficient α of 0.29 eV Å across [0 0 1] and next to nothing along it. The spins turn the opposite way to k as k goes round the point, in Dresselhaus's pattern. Their component along any one axis makes up at most 50% of their squared length, with each direction of k weighted by its splitting squared. Rashba's pattern makes up 0% of the spins' squared length, with the same weights.", "Spins at the conduction edge: the band's two branches lie within 1 meV of each other. Near Γ they have no splitting that is linear in k, or one with a coefficient under 0.05 eV Å. The fit gives about 0.012, which is too small to be resolved here."]}, "run_times": {"this_property": ["r²SCAN single point, 2 runs (14 atoms): 17 s (3×3×3 k-mesh) and 31 s (96 k-points) on 4 vCPUs (Intel Xeon).", "r²SCAN single point with band energies (14 atoms, 3×3×3 k-mesh, bands at 34 k-points): 26 s on 16 vCPUs (AMD EPYC).", "r²SCAN single point with band energies (14 atoms, 3×3×3 k-mesh, bands at 3 k-points): 17 s on 4 vCPUs (Intel Xeon).", "r²SCAN+SOC single point with band energies (14 atoms, 3×3×3 k-mesh, with a search for the band edges over many further k-points): 74 s on 16 vCPUs (Intel Xeon).", "Together these used 31 vCPU-minutes."]}}